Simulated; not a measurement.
{"formula": "Ba2NpCl8", "space_group": "C2/m", "property": "band gap", "method": {"name": "HSE06, without phonons or spin–orbit coupling", "program": "dft", "known_error": "We have no test on such magnets, and in our tests on four magnetic dioxides of actinides HSE06 missed the measured gap by 0.3 eV on average."}, "notes": ["The least direct gap is taken within one spin.", "HSE06's band edges were sought on its k-mesh, at points where the ground state's bands lie at or near their edges, and where its own levels pointed to a narrower gap. So a place that symmetry doesn't fix is usually taken from those bands, and is only rough.", "Spin–orbit coupling, which is left out, splits a partly filled f shell, and may change this gap markedly.", "Coordinates of k are in the reciprocal axes of the conventional cell.", "The remaining notes are on the crystal's structure and ground state.", "A partly filled 5f shell has several states in r²SCAN, and a calculation can end in one that is up to 0.1 eV per atom above the lowest, with another gap and another ranking of the magnetic orders.", "The ground state's moments on neptunium are the spins alone, without the orbital moments that spin–orbit coupling brings. The real moments on neptunium, and their order, may be quite different, or they may vanish.", "r²SCAN puts the filled 5f levels of neptunium too high and the empty ones too low, so the real gap may be much wider than r²SCAN's, as it was by 1.5 to 2 eV in our tests of three dioxides.", "r²SCAN+rVV10 can choose the wrong magnetic order, or give one to a crystal that really has none."], "caution": "The crystal's structure or ground state is in some doubt; see the notes after the results.", "values": {"band_gap_eV": 2.76, "gap_type": "indirect", "valence_top_at": "near k = (1, 0.42, 0)", "conduction_bottom_at": "zone-boundary point k = (0.5, 0.5, −0.5)", "least_direct_gap_eV": 2.79, "least_direct_gap_at": "zone-boundary point k = (0.5, 0.5, 0)", "band_gap_with_spin_orbit_eV": null}, "structure": {"cell": {"a": 19.536, "b": 4.902, "c": 6.411, "beta": 105.4}, "sites": [["Ba", "4i", 0.3282, 0, 0.3155], ["Np", "2a", 0, 0, 0], ["Cl", "4i", 0.0861, 0, 0.3996], ["Cl", "4i", 0.13, 0, 0.944], ["Cl", "4i", 0.2734, 0, 0.7367], ["Cl", "4i", 0.4804, 0, 0.2135]], "relaxed_in": "r²SCAN+rVV10", "starting_structure": "a calculated one from the Alexandria database"}, "ground_state": {"method": "r²SCAN+rVV10", "program": "dft", "energy_above_hull_meV_per_atom": 27, "band_gap_eV": 1.44, "band_gap_with_spin_orbit_eV": 1.35, "magnetic_order": "ferromagnetic", "kind_of_order_is_decided_in_this_method": false}, "notes_on_the_results": {"notes": ["Both edges belong to the majority spin.", "HSE06 with spin–orbit coupling isn't set up here for magnets. The change that the coupling makes in r²SCAN+rVV10 would leave a gap of 2.68 eV, but what it does to this partly filled shell there needn't hold in HSE06.", "The remaining notes are on the crystal's structure and ground state.", "The magnetic order is undecided, since the lowest states are too close to rank with confidence.", "The gap depends on the order: in r²SCAN+rVV10 and on the same k-points, another state, with opposed spins and no net moment, has a gap that is 0.06 eV wider."]}, "run_times": {"this_property": ["HSE06 single point with band energies, 2 runs (11 atoms, 30 k-points, bands at 6 k-points, spin-polarised): 2.3 to 4.5 min each on 16 vCPUs.", "PBEsol+U single point, 2 runs (11 atoms, 9 k-points, spin-polarised): 4 to 5 s each on 4 vCPUs (AMD EPYC).", "PBEsol+U search for the lowest filling of the orbitals (11 atoms, 9 k-points, spin-polarised, light settings): 10 s on 4 vCPUs (AMD EPYC).", "Together these used 1.8 vCPU-hours."]}}